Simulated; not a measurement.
{"formula": "KYMo2O8", "space_group": "Pbcn", "property": "spin–orbit splittings at the band edges", "method": {"name": "r²SCAN with spin–orbit coupling", "program": "dft", "known_error": "In our tests on 11 semiconductors with no atom heavier than tellurium, r²SCAN's split-off energies were typically 5% under the measured ones (in Carrier and Wei, arXiv:cond-mat/0403409), while its gaps are usually too narrow, and its spin splittings have had only one test against measurement (Sakano et al., arXiv:1205.3005)."}, "notes": ["The bands, and so the gap, were made self-consistent with spin–orbit coupling, with no atom moved.", "The crystal has an inversion, which with time reversal keeps every level twofold, so no band's spins are split.", "The remaining notes are on the crystal's structure and ground state.", "In a wide-gap oxide of Ti, V, Nb, Ta, Mo or W, the gap in r²SCAN is typically 0 to 15% below the measured edge of absorption, by our tests."], "structure": {"cell": {"a": 5.073, "b": 18.434, "c": 7.953}, "sites": [["K", "4c", 0, 0.2267, 0.25], ["Y", "4c", 0, 0.9953, 0.25], ["Mo", "8d", 0.0209, 0.3989, 0.5118], ["O", "8d", 0.1066, 0.3124, 0.9816], ["O", "8d", 0.2311, 0.4017, 0.3348], ["O", "8d", 0.2408, 0.4069, 0.6865], ["O", "8d", 0.2502, 0.0349, 0.5033]], "relaxed_in": "r²SCAN", "starting_structure": "a calculated one from the Materials Project"}, "values": {"r²SCAN_gap_without_the_coupling_eV": 3.95, "r²SCAN_gap_with_the_coupling_eV": 3.95, "valence_top_at": "Γ", "conduction_bottom_at": "Γ", "valence_spin_splitting_meV": 0, "valence_spin_splitting_coefficient_α_eV_Å": 0, "conduction_spin_splitting_meV": 0, "conduction_spin_splitting_coefficient_α_eV_Å": 0}, "ground_state": {"method": "r²SCAN", "program": "dft", "energy_above_hull_meV_per_atom": 0, "magnetic_order": "none"}, "notes_on_the_results": {"notes": ["Without the coupling, neither edge is a threefold level that lies clear of the other bands, so no split-off energy is given."]}, "run_times": {"this_property": ["r²SCAN+SOC single point with band energies (48 atoms, 12 k-points, with a search for the band edges over many further k-points): 35 s on 16 vCPUs (AMD EPYC)."]}}